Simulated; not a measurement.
{"fragment": "CH3NCH2", "formula": "C2H5N", "face": "tetragonal WSi₂(112)", "about": "Part of a network of reactions for the thermal atomic layer deposition of WSi2 on itself. The slab was cut from the crystal at rev-vdW-DF2's lattice (a = 3.226, c = 7.858 Å), and is 8.4 Å thick, with its lowest 57% of atoms held and Si outermost. In rev-vdW-DF2 it had the lowest surface energy of 19 endings of 9 low-index faces that aren't polar, each in its smallest cell, at chemical potentials midway between those of the film's equilibria with its two neighbouring solids. In rev-vdW-DF2's tests of this slab with Cl, CO and an adatom, a finer k-mesh than the energies' moved an energy of adsorption by up to 0.005 eV (0.3%), a wider cell (where the site was the same) by 0.04 eV (2.4%), and more held layers by 0.09 eV (5.5%), where the percentages are of those energies' mean size. Its outer atoms shift off their symmetric places, in patterns that lie within 0.02 eV a cell of one another. The film is taken to be this form of the crystal, though it may grow in another, or be amorphous.", "method": "Plane-wave PAW DFT. rev-vdW-DF2 made the structures and vibrations, from starts that learned potentials proposed, and r²SCAN+rVV10, optB88-vdW and RPBE are single points on those structures. optB88-vdW is close kin to rev-vdW-DF2, so their agreement shows little, and RPBE has no dispersion, so it binds large fragments too weakly. A star marks what is adsorbed. Each fragment is alone in its cell on a clean face, where a film that grows is crowded and rough. Energies are electronic, with no zero-point energy unless they say so. The slab is W24Si60, with its lowest 48 atoms held, in a cell of 1.24 nm² by 25 Å, with a dipole correction. Its k-mesh is 2×2 shifted for structures and 3×3 for energies, which are extrapolated from a Gaussian smearing of 0.2 eV. Each energy had a search for lower electronic states. rev-vdW-DF2's also tested for a magnet, and the other methods have spin only where it found one. Free molecules and solids were relaxed in rev-vdW-DF2 too, in cells and meshes of their own, and each method has one cutoff for them and the slab. Atoms count as bonded within 1.22 times the sum of their covalent radii plus 0.1 Å, and hollows of different stacking aren't told apart. Wavenumbers are with the slab held still, so by the reduced mass the stretch of a bond to one of its atoms is too low, by up to about half where that atom is much the lighter.", "search": "The learned potential PET-MAD relaxed 112 starts, which were made by docking it at random sites. It then tried 64 changes to the lowest. Another learned potential relaxed 144 more starts. DFT relaxed 5 of the proposed structures.", "known_errors": ["Against 9 binding energies of H, O and small molecules on Ru, Rh and Ir, derived from measurements, the mean absolute error was 0.33 eV (29% of the mean size) in rev-vdW-DF2, 0.49 (43%) in r²SCAN+rVV10, 0.33 (29%) in optB88-vdW and 0.29 (25%) in RPBE. In rev-vdW-DF2, all of them were too strong. RPBE's error is mostly that of NH₃ and two alkanes, which it binds too weakly or not at all. In rev-vdW-DF2, 7 differences between them of over 0.2 eV (0.61 on average) were 25% off, and 100% had the right sign. So rev-vdW-DF2 missed our pass mark (0.2 eV and 25%, with differences under 50% off and 85% right in sign). Trends between faces are barely tested. No measured case had a halogen, a precursor or a large ligand, or was on Mo or a compound.", "A random 75 early fragments were searched again, about three times as hard and from another seed. In rev-vdW-DF2 that found a state over 0.1 eV lower (3% of a mean formation energy) in 6 of them, by at most 0.8 eV. The larger ones among them had had about 50 to 65 starts on PET-MAD, where later ones have 112."], "adsorption_energy_eV": {"reaction": "CH3NCH2(g) → CH3NCH2*", "rev-vdW-DF2": -1.72, "r²SCAN+rVV10": -1.87, "optB88-vdW": -1.79, "RPBE": -0.93, "range": "0.94 eV, 60% of their mean size (0.15 eV without RPBE)", "signs": "agree"}, "formation_energy_eV": {"reaction": "2 CH4(g) + NH3(g) → CH3NCH2* + 3 H2(g)", "rev-vdW-DF2": 1.39, "r²SCAN+rVV10": 1.62, "optB88-vdW": 1.26, "RPBE": 2.39, "range": "1.13 eV, 68% of their mean size (0.36 eV without RPBE)", "signs": "agree"}, "desorption": {"about": "Whole, by detailed balance with an ideal gas, assuming that every collision sticks with no barrier, on 15 sites a nm². It may react sooner. The adsorbate's atoms vibrate harmonically on a rigid slab, with imaginary modes and those under 50 cm⁻¹ raised to that, which understates the entropy of what is loosely bound.", "°C": [200, 300, 400], "rev-vdW-DF2_zero_point_change_on_adsorbing_eV": 0.07, "free_energy_of_adsorption_at_10_Pa_eV": {"rev-vdW-DF2": [-0.35, -0.08, 0.19], "r²SCAN+rVV10": [-0.5, -0.23, 0.04], "optB88-vdW": [-0.42, -0.14, 0.13], "RPBE": [0.44, 0.71, 0.98]}, "log10_rate_constant_per_s": {"rev-vdW-DF2": [0.4, 3.4, 5.5], "r²SCAN+rVV10": [-1.3, 2.0, 4.3], "optB88-vdW": [-0.4, 2.8, 5.0], "RPBE": [8.8, 10.3, 11.4], "range": [10.1, 8.3, 7.1], "range_without_RPBE": [1.7, 1.4, 1.2]}}, "in_rev-vdW-DF2": {"bonded": "C to 1 Si; N to 1 Si", "bonds_to_the_slab_Å": {"C1–Si(s)": [1.97], "N4–Si(s)": [1.74]}, "own_bonds_Å": {"C1–H2": 1.1, "C1–H3": 1.11, "C1–N4": 1.47, "N4–C5": 1.46, "C5–H6": 1.1, "C5–H7": 1.1, "C5–H8": 1.11}, "bader_charge_e": -1.29, "bader_charges_e": {"C1": -0.28, "H2": 0.02, "H3": 0.02, "N4": -1.41, "C5": 0.34, "H6": 0.01, "H7": 0.01, "H8": 0.0}, "work_function_eV": {"clean": 4.63, "with_it": 4.17}, "largest_move_of_a_slab_atom_Å": 1.35, "wavenumbers_cm-1": "76 128 199 210 270 317 477 587 705 926 1072 1096 1122 1167 1232 1393 1410 1424 1452 2885 2896 2939 2950 2995", "poses_and_their_eV_above_it_on_the_structures_mesh": [["C to 1 Si; N to 1 Si", 0.0], ["C to 1 Si; N to 1 Si", 0.13], ["C to 1 Si; N to 1 Si and 1 W", 0.16], ["C to 1 Si and 1 W; N to 1 Si", 0.34]], "structure_Å": "C1 0.00 0.00 1.90; H2 0.89 -0.06 2.55; H3 -0.79 -0.63 2.35; N4 -0.41 1.41 1.79; C5 0.09 2.29 2.83; H6 -0.26 1.98 3.83; H7 -0.26 3.32 2.65; H8 1.20 2.30 2.84; Si(s) 0.46 -0.66 0.10; Si(s) -1.28 2.00 0.40"}, "notes_on_the_results": {"doubts": ["It moves an atom of the slab by 1.35 Å, so it doesn't simply lie on the face as that was cut."]}, "run_times": ["a search for a fragment's poses with the learned potential PET-MAD (92 atoms): 644 s on 16 vCPUs (Intel Xeon).", "relaxations with a learned potential, and not DFT (92 atoms): 25 s on one shared H100.", "rev-vdW-DF2 relaxation of a slab, 6 runs (84 to 92 atoms): 26 to 374 s each on 16 vCPUs (AMD EPYC, Intel Xeon).", "rev-vdW-DF2 single point on a slab, with a search for lower electronic states, 3 runs (84 to 92 atoms): 16 to 905 s each on 16 vCPUs (AMD EPYC, Intel Xeon).", "r²SCAN+rVV10 single point on a slab, with a search for lower electronic states, 2 runs (84 to 92 atoms): 82 to 212 s each on 16 vCPUs (AMD EPYC, Intel Xeon).", "optB88-vdW single point on a slab, with a search for lower electronic states, 2 runs (84 to 92 atoms): 29 to 123 s each on 16 vCPUs (AMD EPYC, Intel Xeon).", "RPBE single point on a slab, with a search for lower electronic states, 2 runs (84 to 92 atoms): 19 to 66 s each on 16 vCPUs (AMD EPYC, Intel Xeon).", "rev-vdW-DF2 force constants of an adsorbate by finite differences in the DFT code, 2 runs (92 atoms): 317 to 676 s each on 16 vCPUs (AMD EPYC, Intel Xeon)."]}